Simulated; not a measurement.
{"formula": "Ru5CuSi4", "space_group": "P4/mmm", "property": "Bader charges", "method": {"name": "r²SCAN, with Bader's analysis of the density", "program": "our DFT code", "known_error": "In our tests on over 100 crystals, our DFT code's and VASP's mean charges of an element differed by 0.01 e in the median, and by about 0.3 e at most, in perchlorates, where our DFT code's match a calculation with all the electrons."}, "notes": ["Sites are numbered by element in the order of the structure's list, and are given only where an element's atoms differ by 0.05 e or more.", "A Bader charge is not an oxidation state: in a salt it's usually smaller, and in an alloy it also counts how the atoms share the space.", "Our own script averages the atoms' charges, and gives any maximum of the density on a bond between two like atoms of a non-metal or metalloid to those atoms.", "Electrons between the atoms, as in an electride, count as an atom's unless the density has a maximum there."], "values": {"mean_charges_e": {"Ru": -0.72, "Cu": 0.11, "Si": 0.88}, "charges_of_unlike_sites_e": {"Ru1": -0.75, "Ru2": -0.77, "Ru3": -0.67, "Si1": 0.85, "Si2": 0.91}, "mean_basin_volumes_Å3": {"Ru": 15.3, "Cu": 11.0, "Si": 9.3}}, "structure": {"cell": {"a": 2.906, "c": 14.733}, "sites": [["Ru", "1a", 0, 0, 0], ["Ru", "2g", 0, 0, 0.1957], ["Ru", "2g", 0, 0, 0.3896], ["Cu", "1d", 0.5, 0.5, 0.5], ["Si", "2h", 0.5, 0.5, 0.1003], ["Si", "2h", 0.5, 0.5, 0.3021]], "relaxed_in": "r²SCAN", "starting_structure": "a calculated one from the Alexandria database"}, "ground_state": {"method": "r²SCAN", "program": "our DFT code", "energy_above_hull_meV_per_atom": 43, "magnetic_order": "none"}, "run_times": {"this_property": ["Our DFT code, r²SCAN single point with Bader charges (10 atoms, 864 k-points): 40 s on 4 vCPUs (AMD EPYC)."]}}